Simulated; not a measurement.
{"formula": "W8Mo2Fe", "space_group": "C2/m", "property": "electric field gradients and quadrupole couplings", "method": {"name": "r²SCAN", "program": "dft", "known_error": "In our tests on 74 crystals, none a known magnet or with a U, 83 quadrupole couplings lay typically 10% from the measured ones, but small ones can be far off, and in four salts with nearly degenerate d orbitals Fe's Mössbauer splittings were mostly 1.6 to 3 times too large."}, "notes": ["The gradients are for atoms at rest. Vzz is the tensor's principal value of largest size. A coupling is the size of eQVzz/h, for the isotope's tabulated quadrupole moment Q (Stone, IAEA, INDC(NDS)-0833, 2021). A site's number counts its element's sites in the structure's order.", "Spin–orbit coupling is left out, which can move the gradients at and beside W. In our tests it moved some heavy elements' by next to nothing, and Bi's in Bi₂Se₃ by over half.", "We haven't compared a gradient at W1, W2, W3 and W4 with measurement, so the known error doesn't cover it.", "The gradients are those of the magnetic state, whose order, uneven filling of the orbitals or slight distortion can give a site a gradient or an asymmetry that the structure's symmetry forbids. Where it makes a site's atoms differ, the largest is given. An NQR line leaves out the hyperfine field of that order, which would split it.", "The remaining notes are on the crystal's structure and ground state.", "r²SCAN puts the magnetic metals Cr, Fe and Co too low in energy beside many of their compounds, so one that has been made can seem unstable, most of all where that element is among its competing phases.", "r²SCAN can give a metal moments that are too large, or that the real one lacks, and can choose the wrong order."], "caution": "Some of these results are doubtful; see the notes after them.", "structure": {"cell": {"a": 16.002, "b": 3.157, "c": 7.017, "beta": 105.23}, "sites": [["W", "4i", 0.0904, 0, 0.4512], ["W", "4i", 0.1803, 0, 0.9081], ["W", "4i", 0.3651, 0, 0.8209], ["W", "4i", 0.4556, 0, 0.2698], ["Mo", "4i", 0.2726, 0, 0.3631], ["Fe", "2a", 0, 0, 0]], "relaxed_in": "r²SCAN", "starting_structure": "a calculated one from the Alexandria database"}, "values": {"sites": {"W1": {"Vzz_1e21_V_per_m2": 1.93, "asymmetry": 0.84}, "W2": {"Vzz_1e21_V_per_m2": 1.22, "asymmetry": 0.31}, "W3": {"Vzz_1e21_V_per_m2": -6.92, "asymmetry": 0.96}, "W4": {"Vzz_1e21_V_per_m2": -7.42, "asymmetry": 0.67}, "Mo": {"Vzz_1e21_V_per_m2": -1.15, "asymmetry": 0.96, "Vzz_axis": "at 89° to its shortest bond (to W)", "isotope": "95Mo", "quadrupole_coupling_size_MHz": 0.61, "highest_NQR_line_MHz": 0.162}, "Fe": {"Vzz_1e21_V_per_m2": 0.34, "asymmetry": 0.26}}}, "ground_state": {"method": "r²SCAN", "program": "dft", "energy_above_hull_meV_per_atom": 73, "magnetic_order": "antiferromagnetic"}, "notes_on_the_results": {"notes": ["At Mo, a coarser mesh of k-points changes the gradient by 10%.", "By Löwdin's projections, Mo's d orbitals hold 5.28 electrons, and dxy + dx²−y² − (dxz + dyz)/2 − dz² is −0.02, with z along the axis of Vzz. These counts move charge from anions to cations, so they compare only between sites with like neighbours, and to about 0.03 electron. A positive imbalance makes Vzz more positive, but uneven p orbitals, which aren't counted, often outweigh it.", "At W1, W2, W3, W4 and Fe, a coarser mesh of k-points may change the gradient by up to a quarter, or by 0.04 × 10²¹ V/m² where it is small.", "Where the asymmetry is near 1, Vzz's sign and axis say little.", "The remaining notes are on the crystal's structure and ground state.", "A non-collinear magnetic order, of which none was calculated, is likely to be lower."]}, "run_times": {"this_property": ["r²SCAN single point with electric field gradients, 2 runs (22 atoms, spin-polarised): 89 s (264 k-points) and 3.0 min (540 k-points) on 16 vCPUs (Intel Xeon).", "r²SCAN single point (22 atoms, 280 k-points, spin-polarised): 75 s on 16 vCPUs (AMD EPYC).", "Together these used 92 vCPU-minutes."]}}